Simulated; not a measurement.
{"formula": "Be2PN3", "space_group": "Cmc2_1", "property": "point defect", "of": {"defect": "interstitial Li"}, "method": {"name": "HSE06 supercell at one k-point, with the atoms held where r²SCAN left them after a search in PBEsol, and corrected for its size", "program": "VASP 6.6.1, with our DFT code for the band gap and the permittivities, and pydefect 0.10.1 for the correction"}, "notes": ["Charges from +1 to −1 were calculated, in a supercell of 96 atoms whose images lie 9.7 Å apart. There, at one mean-value k-point, away from Γ, VASP relaxed seven defect structures with PBEsol, and then, with r²SCAN, the best at each charge that the defect held. A relaxation stops, often at its first step in the second functional, once it is predicted to gain under 4 meV more in the first or 8 meV in the second, and that gain is counted. One that runs out of steps may have up to 50 meV left. The size correction (after Kumagai and Oba) uses a static permittivity of 8.3 to 9.4 by axis.", "Only its likeliest places were calculated, so a lower one may have been missed. Only the nearest neighbours are listed, so longer bonds may be left out.", "The remaining notes are on the crystal's structure and ground state.", "The gap in r²SCAN is typically 20 to 30% too narrow, by our tests."], "caution": "Some of these results are doubtful; see the notes after them.", "values": {"host_band_gap_eV": 6.33, "stable_charges": null, "transition_levels": null}, "structure": {"cell": {"a": 8.428, "b": 4.873, "c": 4.564}, "sites": [["Be", "8b", 0.1714, 0.1613, 0], ["P", "4a", 0, 0.3236, 0.484], ["N", "4a", 0, 0.3509, 0.8554], ["N", "8b", 0.16, 0.1733, 0.3794]], "relaxed_in": "r²SCAN", "starting_structure": "a calculated one, made by putting other elements into a structure from the Materials Project or the Crystallography Open Database and relaxing it with the learned potential PET-OMat"}, "ground_state": {"method": "r²SCAN", "program": "our DFT code", "energy_above_hull_meV_per_atom": 0, "magnetic_order": "none"}, "notes_on_the_results": {"notes": ["VASP then ran HSE06 on three of the defect's structures and on the perfect cell, with the atoms held. Those are the states that were stable in r²SCAN or might become so, and the hybrid hasn't tested any other charge. The valence-band top is the perfect cell's highest level, moved by r²SCAN's step from its k-point to the true top, and the gap of 6.3 eV is HSE06's by our DFT code.", "The study in r²SCAN has these doubts. A charge more negative than 0 would be unusual for this defect, and isn't counted. By this method an electron also traps itself in the perfect crystal, by perhaps 0.21 eV, so no more than the rest of its depth binds it to the defect. Whether a charge more negative than 0 is stable isn't known, since that turns on an energy that this method can't give. The hybrid ran only on its structures, so a level beside a charge of −1 isn't settled here either.", "As the Fermi level rises through the gap, the defect's charge seems to go from +1 to −1. (+1/−1) isn't settled: at a charge of 0, the study in r²SCAN, with self-interaction taken out, traps its electron, and the hybrid binds it less than that study does, and by under 0.6 eV if at all, on a structure from that study. Whatever that state's energy, the charges +1 and −1 cross 5.33 eV above the valence-band top and 1.00 eV below the conduction-band bottom, so the donor level is at least that deep. The charge of −1 may not be stable at all, since the state at a charge of 0 may lie lower.", "Counting from the valence-band top, the study from r²SCAN's energies, in the same gap, has (+1/0) at 5.20 eV; (0/−1) unsettled at 5.60 eV. That study's energy at a charge of 0 isn't plain r²SCAN's, whose self-interaction tends to spread a carrier. The trapped electron's energy is taken from its orbital, as calculated in the same structure without that carrier. Not all of that study's levels are settled.", "At a charge of +1, it has 5 N at 1.78 to 2.14 Å, 3 Be at 1.86 to 2.09 Å and 1 P at 2.15 Å. At a charge of −1, it has 3 N at 1.74 to 1.85 Å, 3 Be at 1.98 to 2.08 Å and 1 P at 2.09 Å, and one P atom has moved 0.8 Å away from it.", "With self-interaction taken out, the study in r²SCAN traps an electron 1.13 eV from the conduction-band bottom, at a charge of 0. Methods can differ by half an eV or more on such a carrier, even on one structure.", "At a charge of −1 the defect has more electrons than its kind usually holds. The extra electrons may be trapped on the host's atoms beside it, and no run shows whether they would be lower if trapped far away.", "These further numbers aren't settled. A state at a charge of 0 isn't counted, since a carrier is bound less than in r²SCAN with its self-interaction taken out. If it is counted, then by HSE06's own states, at +1, 0 and −1, the metastable (+1/0) lies 0.47 eV below the conduction-band bottom.", "HSE06 often makes so wide a gap too narrow, by a few tenths of an eV or, in the widest, by over 2 eV, so levels may lie further from one edge or both than is given, and one just inside the true gap may be missed."], "on_the_method": {"known_error": "This sort of defect wasn't checked systematically, but donors' levels deeper than 0.1 eV were 0.3 eV from measured ones on average, and anion vacancies' 0.5 eV."}}, "run_times": {"this_property": ["Our DFT code, r²SCAN single point (12 atoms, 90 k-points): 3 s on 4 vCPUs (AMD EPYC 9R45).", "Our DFT code, HSE06 single point with band energies (12 atoms, 64 k-points, bands at 4 k-points): 15 s on 16 vCPUs (AMD EPYC).", "Our DFT code, r²SCAN single point with band energies (12 atoms, 216 k-points, bands at 4 k-points): 4 s on 4 vCPUs (AMD EPYC 9R45).", "Our DFT code, r²SCAN DFPT Γ-point phonons, permittivity and Born charges with their ground state (12 atoms, 90 k-points, further k-points of its own for the field's response): 14 s on 16 vCPUs (AMD EPYC).", "pydefect, finite-size charge corrections, 17 runs: 2 to 3 s each on 4 vCPUs, summing to 35 s.", "Its runs, timed or not, include those on the perfect crystal, and the semilocal search for the defect's structures."]}}